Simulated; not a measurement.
{"formula": "Ti2CoAs", "space_group": "P2_1/m", "property": "plasma frequency and Fermi velocity", "method": {"name": "r²SCAN", "program": "The DFT code and BoltzTraP2 26.3.1", "known_error": "In our tests on 28 metals, its plasma frequencies missed the measured ones by 13% in the median and were mostly too high, most of all in the magnets Fe and FeSn, at 1.7 and 2.6 times the measured."}, "notes": ["BoltzTraP2 interpolated the bands from 10110 irreducible k-points. The sums over the Fermi surface are at 300 K, without spin–orbit coupling, averaged over magnetic domains. The plasma frequency is Drude's, unscreened. All electrons are taken to have one mean free path λ, which isn't calculated. Correlations that make electrons heavier are left out.", "These are the figures of the magnetic order that is given, and can change much with that order.", "The remaining notes are on the crystal's structure and ground state.", "r²SCAN puts the magnetic metals Cr, Fe and Co too low in energy beside many of their compounds, so one that has been made can seem unstable, most of all where that element is among its competing phases."], "caution": "The crystal's structure or ground state is in some doubt; see the notes after the results.", "values": {"plasma_frequency_eV": 2.72, "rms_fermi_velocity_1e5_m_per_s": 2.57, "resistivity_times_mean_free_path_1e-16_ohm_m2": 18.2, "lowest_plasma_frequency_eV": 2.34, "highest_plasma_frequency_eV": 2.91, "resistivity_times_mean_free_path_along_best_axis_1e-16_ohm_m2": 15.5, "resistivity_times_mean_free_path_along_worst_axis_1e-16_ohm_m2": 23.4}, "structure": {"cell": {"a": 5.013, "b": 3.542, "c": 7.044, "beta": 109.05}, "sites": [["Ti", "2e", 0.1866, 0.25, 0.4112], ["Ti", "2e", 0.7445, 0.25, 0.9414], ["Co", "2e", 0.1206, 0.25, 0.7923], ["As", "2e", 0.6216, 0.25, 0.2905]], "relaxed_in": "r²SCAN", "starting_structure": "a calculated one from the Alexandria database"}, "ground_state": {"method": "r²SCAN", "program": "dft", "energy_above_hull_meV_per_atom": 113, "magnetic_order": "antiferromagnetic", "kind_of_order_is_decided_in_this_method": false}, "notes_on_the_results": {"notes": ["The plasma frequency is 2.91 eV along b, 2.86 at 5° from [101] and 2.34 at 15° from [10−1], with a root mean square of 2.72. On their own k-mesh, these sums have 0.63 states per eV and atom at the Fermi level.", "The resistivity times λ is 15.5 × 10⁻¹⁶ Ω m² along b, 17.3 at 18° from [101] and 23.4 at 2° from [10−1], with a harmonic mean of 18.2.", "The remaining notes are on the crystal's structure and ground state.", "The magnetic order is undecided, since the lowest states are too close to rank with confidence. DFT often gives a metal weak moments that the real one lacks, so this one's may not be real."]}, "run_times": {"this_property": ["r²SCAN single point with band energies, 37 runs (16 atoms, 384 k-points, spin-polarised): from 73 s (bands at 505 k-points) to 5.3 min (bands at 320 k-points) on 16 vCPUs, summing to 81 min.", "BoltzTraP2, band interpolation and Boltzmann transport, 3 runs (16 atoms): from 6 s (16 bands, 196 irreducible k-points) to 12 s (18 bands, 1,238 irreducible k-points) on 4 vCPUs (AMD EPYC), summing to 25 s.", "BoltzTraP2, band interpolation and Boltzmann transport, 2 runs (16 atoms, 18 bands): 34 s (3,874 irreducible k-points) and 4.4 min (10,110 irreducible k-points) on 32 vCPUs.", "Together these used 24 vCPU-hours."]}}